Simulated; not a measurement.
{"formula": "MgCd2O3", "space_group": "P-3m1", "property": "spin–orbit splittings at the band edges", "method": {"name": "r²SCAN with spin–orbit coupling", "program": "dft", "known_error": "In our tests on 11 semiconductors with no atom heavier than tellurium, r²SCAN's split-off energies were typically 5% under the measured ones (in Carrier and Wei, arXiv:cond-mat/0403409), while its gaps are usually too narrow, and its spin splittings have had only one test against measurement (Sakano et al., arXiv:1205.3005)."}, "notes": ["The bands, and so the gap, were made self-consistent with spin–orbit coupling, with no atom moved.", "The crystal has an inversion, which with time reversal keeps every level twofold, so no band's spins are split.", "The remaining notes are on the crystal's structure and ground state.", "The gap of an oxide of Zn, Cd, In or tetravalent Sn in r²SCAN is often half the real one."], "values": {"r²SCAN_gap_without_the_coupling_eV": 1.25, "r²SCAN_gap_with_the_coupling_eV": 1.24, "valence_top_at": "L", "conduction_bottom_at": "Γ", "valence_spin_splitting_meV": 0, "valence_spin_splitting_coefficient_α_eV_Å": 0, "conduction_spin_splitting_meV": 0, "conduction_spin_splitting_coefficient_α_eV_Å": 0}, "structure": {"cell": {"a": 3.197, "c": 8.001}, "sites": [["Mg", "1a", 0, 0, 0], ["Cd", "2d", "1/3", "2/3", 0.3234], ["O", "1b", 0, 0, 0.5], ["O", "2d", "1/3", "2/3", 0.858]], "relaxed_in": "r²SCAN", "starting_structure": "a calculated one from the Open Quantum Materials Database"}, "ground_state": {"method": "r²SCAN", "program": "dft", "energy_above_hull_meV_per_atom": 52, "magnetic_order": "none"}, "notes_on_the_results": {"notes": ["Without the coupling, neither edge is a threefold level that lies clear of the other bands, so no split-off energy is given."]}, "run_times": {"this_property": ["r²SCAN+SOC single point with band energies (6 atoms, 144 k-points, with a search for the band edges over many further k-points): 7 s on 16 vCPUs (AMD EPYC)."]}}